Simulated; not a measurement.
{"property": "capture of carriers at a defect's level", "host": "silicon", "formula": "Si", "space_group": "Fd-3m", "defect": "As on a site of Si next to an interstitial Cl", "symbol": "As_Si–Cl_i", "level": "(+1/0)", "method": "Every value is calculated by DFT, and not measured, in our plane-wave PAW DFT code. Each is under its method's name: the screened hybrid HSE06; DD-r²SCAN, which is r²SCAN with a share of 1/ε∞ = 0.089 of unscreened exact exchange; the middle-range hybrid HISS; or plain r²SCAN, whose gap is too narrow. The cell has 216 sites, on r²SCAN's lattice, with a shifted 2×2×2 k-mesh and smooth cutoffs centred on 390 eV (HSE06, DD-r²SCAN, HISS and r²SCAN). Each charge's start came from a search of many sites, shapes and spins in r²SCAN and HSE06, on an earlier build. HSE06 relaxed those starts. To find two states that a downhill path joins, one charge's structure is then given the other charge and relaxed. Each method relaxed both states at those spins, and followed each along the line through the minima, with closed shells kept unpolarised. Lower electronic states were searched for at both minima's structures, and not at the other points. The points take a looser SCF tolerance than the default, which moved a test's energy by under 0.2 meV. Where the carrier leaves its orbital on the defect, the difference of the two curves is extended as a straight line. Levels have Kumagai and Oba's correction (Phys. Rev. B 89, 195205), and count from that method's own band edges. Cross-sections follow Alkauskas, Yan and Van de Walle (Phys. Rev. B 90, 075202), on each method's anharmonic curves. All take HSE06's electron–phonon coupling with the bands within 26 meV of the edge, uncorrected for the cell's charge, and a point charge's Sommerfeld factor at HSE06's harmonic mean mass. That analysis is by our own code. There is no spin–orbit coupling, dispersion term, vibrational entropy or narrowing of the gap by vibrations.", "lab_check": {"result": "This kind missed most of the marks that were set before it was compared with measurements. Only its levels passed. The figures are HSE06's, mostly for Si, Ge and GaN, and no gate oxide or silicon nitride was checked.", "levels": "Passed in HSE06 and DD-r²SCAN, and missed in the other two. 55 of 57 were found, and missed by 0.13 eV on average (10% of the gap), and by up to 0.67. DD-r²SCAN's missed by 0.13, HISS's by 0.18 and r²SCAN's by 0.28. Differences within a host missed by 0.14 eV, which is 90% of their mean size, though those over 0.2 eV had the right sign in 93% of pairs. The only three in oxides (Ga₂O₃ and ZnO) were all about 0.4 eV too shallow (34 to 71% of their depth). HSE06's gaps of GaN and AlN are 8% too narrow, and the other hybrids' 5 to 16% too wide. Oxides' gaps may be further off.", "relaxation_energies": "Missed. 20 were too large by 0.17 eV on average (53% of the measured mean), as an offset and not a factor, and the other hybrids' were larger still. In GaN about 0.07 eV of that comes from how the measured ones are defined. Changes within a host were good to 28%, and those over 0.1 eV had the right sign in 96% of pairs. Ten phonon energies were 37% too low, largely as they leave out the ions beyond the cell.", "light": "Missed. All 16 energies were too low, by 0.45 eV on average (17%; DD-r²SCAN's missed by 12% and HISS's by 11%) and by up to 1.3 in ZnO, though changes over 0.2 eV within a host all had the right sign. Ten widths in GaN were within 11% on average, but their order was unreliable.", "cross_sections": "Missed badly. 30 of 44 got a value. The 16 that release under three times their relaxation energy were off by a median factor of 10, and by up to 10⁵. The other 14 were off by a median factor of about 6,000, and by up to 10¹⁰ or more, nearly all too low, as were all 7 at attractive centres.", "barriers": "Missed. The cross-sections' own had a value for only 11, which missed by 0.02 eV on average, or as much as their size. Of the 16 classical barriers on the curves, 8 were under 0.1 eV, and the rest were 0.12 to 2.3 eV. So a high barrier or a small cross-section here doesn't show that the real capture is slow."}, "known_error": "A random sample, of 69 levels of 25 defects, was repeated in HSE06 in a cell about twice as large, at one k-point. In gaps over 2 eV the levels moved by 0.3% of the gap on average, the relaxation energies by 1.5% of their mean and the barriers by 5% of theirs. In narrower gaps those were 1.3%, 7% and 27%, the last mostly in a few cases. Cross-sections typically moved under twofold, but at worst by over 10⁵ (in Ge). By the later, fuller set of those repeats, about one in nine distances between the minima, and one in seven Huang–Rhys factors, moved by 10% or more. Searching 26 crossings in all coordinates changed their barriers by about 20% of their mean, and lowered 5 by over 0.1 eV. In a small cell, VASP's HSE06 repeated 172 sums of the two relaxation energies to 0.3% of their mean in the wider gaps, and to 0.5% in the narrower. In one more it ended in another electronic state, and was 55% higher. A barrier that rests on an extended curve is rough. Searching 61 defects again, with three times the random moves, found a lower state at 7 of their 183 stable charges (4%).", "definitions": "Q is the mass-weighted distance along the straight line from the higher charge's minimum (x = 0) to the lower's (x = 1). A charge's relaxation energy is its energy at the other's structure above its own minimum. Its phonon energy is from the cell's curvature along Q about that minimum, and its Huang–Rhys factor counts the phonons in its relaxation. A barrier on the curves is the least classical energy at which the two states meet, with the carrier at its band's edge. Tunnelling or a crossing off the line can make a real activation energy far lower, and a repulsive centre's field adds to it. Marcus's is (released − λ)²/4λ, for the mean relaxation energy λ, where the two are within twofold. A capture is inverted if it releases more than the final charge's relaxation energy. Light's energies are vertical ones, between the level and that band's edge. They're given where they lie in the gap and both charges keep the carrier on the defect, and don't show that it glows. A width is at half height, for a Gaussian. It takes one vibration along the line for all those in the cell, and so is narrower than they would give wherever soft and stiff ones both take part. A cross-section is for direct capture by many phonons alone, into one final structure, and is the coefficient over √(3kT/m), with the density-of-states mass. It leaves out capture through excited or hydrogen-like states, other vibrations, Auger capture and light, so a real one can be far larger. The carrier is taken to be in its band, though many oxides trap holes by themselves. A host's atom between the sites, with an empty site beside it, has sometimes just swung aside by about 1 Å, with its bonds whole. A small v is a vacancy.", "notes_with_values_in_HSE06_unless_they_name_another_method": ["Some of these results are doubtful; see the notes after them."], "band_gap_eV": {"HSE06": 1.14, "DD-r²SCAN": 1.15, "HISS": 1.42, "r²SCAN": 0.77}, "level_above_valence_band_eV": {"HSE06": 0.18, "DD-r²SCAN": 0.18, "HISS": 0.37, "r²SCAN": -0.02}, "distance_between_the_minima_u½Å": {"HSE06": 3.01, "DD-r²SCAN": 3.16, "HISS": 3.06, "r²SCAN": 3.09}, "longest_move_of_an_atom_Å": {"HSE06": 0.3, "DD-r²SCAN": 0.31, "HISS": 0.3, "r²SCAN": 0.3}, "states": [{"charge": 1, "net_spin_μB": 1, "structure_in_HSE06": "One Cl lies between the sites, with 1 Si at 2.10 Å and 1 As at 2.51 Å. One As lies between the sites, with 4 Si at 2.35 to 2.99 Å and 1 Cl at 2.51 Å. A 4-fold site of Si is empty, 1.36 Å from the Cl and 1.24 Å from the As. Those two atoms are 2.51 Å apart.", "relaxation_is_a_rough_one_from_an_extended_curve_in": "r²SCAN", "relaxation_energy_eV": {"HSE06": 0.27, "DD-r²SCAN": 0.27, "HISS": 0.31, "r²SCAN": 0.23}, "phonon_energy_meV": {"HSE06": 16, "DD-r²SCAN": 16, "HISS": 17, "r²SCAN": 15}, "Huang_Rhys_factor": {"HSE06": 16.0, "DD-r²SCAN": 17.0, "HISS": 18.0, "r²SCAN": 15.0}}, {"charge": 0, "net_spin_μB": 0, "structure_in_HSE06": "One Cl lies between the sites, with 1 Si at 2.06 Å. One As lies between the sites, with 6 Si at 2.38 to 2.94 Å and 1 Cl at 2.71 Å. A 4-fold site of Si is empty, 1.24 Å from the Cl and 1.54 Å from the As. Those two atoms are 2.71 Å apart.", "relaxation_energy_eV": {"HSE06": 0.31, "DD-r²SCAN": 0.31, "HISS": 0.36, "r²SCAN": 0.27}, "phonon_energy_meV": {"HSE06": 18, "DD-r²SCAN": 17, "HISS": 19, "r²SCAN": 16}, "Huang_Rhys_factor": {"HSE06": 17.0, "DD-r²SCAN": 18.0, "HISS": 19.0, "r²SCAN": 16.0}}], "electron_capture": {"reaction": "As_Si–Cl_i(+1) + e⁻ → As_Si–Cl_i(0)", "centre": "attractive", "energy_released_eV": {"HSE06": 0.96, "DD-r²SCAN": 0.97, "HISS": 1.05, "r²SCAN": 0.79}, "barrier_rests_on_an_extended_curve_in": "HSE06, DD-r²SCAN, HISS and r²SCAN", "barrier_on_the_curves_eV": {"HSE06": "0.7 to 1.4, by where the extension begins", "DD-r²SCAN": "0.8 to 1.6, by where the extension begins", "HISS": "0.6 to 1.1, by where the extension begins", "r²SCAN": "0.3 to 0.7, by where the extension begins"}, "Marcus's_barrier_eV": {"HSE06": 0.4, "DD-r²SCAN": 0.39, "HISS": 0.38, "r²SCAN": 0.29}, "emitted_light_eV": {"HSE06": 0.66, "DD-r²SCAN": 0.66, "HISS": 0.69, "r²SCAN": 0.52}, "its_width_at_0_K_eV": {"HSE06": 0.16, "DD-r²SCAN": 0.15, "HISS": 0.18, "r²SCAN": 0.14}, "absorbed_light_that_frees_the_carrier_eV": {"HISS": 1.36}, "no_cross_section": "The curves give none."}, "hole_capture": {"reaction": "As_Si–Cl_i(0) + h⁺ → As_Si–Cl_i(+1)", "centre": "neutral", "energy_released_eV": {"HSE06": 0.18, "DD-r²SCAN": 0.18, "HISS": 0.37, "r²SCAN": -0.02}, "barrier_on_the_curves_eV": {"HSE06": 0.01, "DD-r²SCAN": 0.01, "HISS": 0.0, "r²SCAN": 0.08}, "Marcus's_barrier_eV": {"HSE06": 0.01, "DD-r²SCAN": 0.01, "HISS": 0.0, "r²SCAN": 0.07}, "emitted_light_eV": {"HISS": 0.06}, "absorbed_light_that_frees_the_carrier_eV": {"HSE06": 0.48, "DD-r²SCAN": 0.49, "HISS": 0.73, "r²SCAN": 0.25}, "direct_multiphonon_cross_section_at_300_K_cm²": {"HSE06": 4.8e-15, "DD-r²SCAN": 5e-15, "HISS": 1.1e-14, "r²SCAN": 1.3e-16}, "its_range_among_the_hybrids_in_decades": 0.4, "in_HSE06": {"coupling_eV_per_u½Å": 0.01, "coupling_taken_at": "As_Si–Cl_i(+1)", "Sommerfeld_factor_at_300_K": 1.0, "coefficient_at_300_K_cm³_per_s": 7.5e-08, "cross_section_cm²": {"150 K": 7e-15, "450 K": 3.6e-15}, "its_activation_energy_near_300_K_eV": -0.02}}, "agreement_between_methods": {"the_level_lies": {"in the gap's lower half": "HSE06, DD-r²SCAN and HISS", "outside the gap": "r²SCAN"}, "the_electron's_capture_is": {"inverted": "HSE06, DD-r²SCAN, HISS and r²SCAN"}, "the_hole's_capture_is": {"not inverted": "HSE06, DD-r²SCAN and r²SCAN", "inverted": "HISS"}, "range_of_λ_among_the_hybrids_as_percent_of_its_mean": 16}, "atoms_in_HSE06": {"orbital_that_takes_the_carrier": "By Löwdin's projections at x = 0.5 and one k-point, which can make like atoms differ, it has 37% on As1 (mostly p), 7% on Cl1 (mostly p), 6% on Si4 (mostly p) and 5% on Si3 (mostly p), and 7% on the half of the atoms that is furthest from the defect.", "bonds_and_near_distances_that_change_most_Å_from_+1_to_0": ["Cl1–As1 2.508 → 2.713", "Si1–Cl1 2.096 → 2.058", "Si1–Si5 2.355 → 2.330", "Si2–As1 2.355 → 2.375", "Si4–As1 2.422 → 2.403", "Si3–As1 2.421 → 2.403"], "columns": "atom | place at x = 0, in Å from the defect's middle | move to x = 1, in Å | moments at x = 0 and 1, in μB", "nearest_atoms": ["As1 | 0.82 -0.45 -0.81 | 0.15 -0.20 -0.15 | 0.34 0.00", "Cl1 | -0.89 0.24 0.89 | 0.10 0.16 -0.09 | 0.08 0.00", "Si1 | -1.72 1.98 1.72 | -0.01 0.00 0.02 | 0.04 0.00", "Si2 | 1.57 1.65 -1.57 | -0.02 -0.07 0.02 | 0.04 0.00", "Si3 | 1.64 -1.34 1.28 | -0.04 0.03 -0.03 | 0.05 0.00", "Si4 | -1.28 -1.34 -1.64 | 0.03 0.03 0.04 | 0.05 0.00", "Si5 | -2.87 0.28 2.87 | 0.00 0.01 0.00 | 0.01 0.00", "Si6 | 2.88 0.18 -2.88 | 0.02 0.01 -0.02 | 0.03 0.00"]}, "curves_in_HSE06": {"columns": "x | Q in u½Å | the cell's energy in eV above its own minimum, of As_Si–Cl_i(+1) | of As_Si–Cl_i(0). Brackets mark a point that the curve leaves out, as one charge's electrons are changing their state there or before it, and a dash one that wasn't obtained.", "points": ["-3.21 | -9.64 | 2.522 | –", "-2.19 | -6.60 | 1.357 | (2.311)", "-1.43 | -4.29 | 0.597 | 1.436", "-0.71 | -2.12 | 0.146 | 0.798", "0.00 | 0.00 | 0.000 | 0.306", "0.25 | 0.75 | 0.018 | 0.177", "0.50 | 1.50 | 0.069 | 0.081", "0.75 | 2.25 | 0.153 | 0.021", "1.00 | 3.01 | 0.267 | 0.000", "1.65 | 4.97 | (0.585) | 0.151", "2.29 | 6.89 | – | 0.607", "2.95 | 8.87 | – | 1.395", "3.67 | 11.02 | – | 2.577"]}, "host_crystal": {"primitive_cell_Å": ["0.0000 2.7221 -2.7221", "-2.7221 -2.7221 0.0000", "0.0000 2.7221 2.7221"], "supercell_matrix": [[-3, -6, -3], [-3, 0, 3], [-3, 0, -3]], "nearest_image_Å": 16.3, "means_over_directions_in_HSE06": {"optical_permittivity": 11.22, "static_permittivity": 11.2}, "masses_of_one_band_and_valley_in_HSE06": {"electron": {"density_of_states": 0.32, "harmonic_mean": 0.26}, "hole": {"density_of_states": 0.57, "harmonic_mean": 0.22}}}, "notes_on_the_results": {"notes_with_values_in_HSE06_unless_they_name_another_method": ["This As_Si–Cl_i(+1) lies 0.15 eV above the lowest that was found at that charge, and so is metastable. The level between the two charges' lowest states is at 0.32 eV from the valence band's edge.", "In As_Si–Cl_i(+1), As has left its site.", "As_Si–Cl_i(+1) is never the lowest charge (a negative U), by at least 0.14 eV: +2 and 0 are equal at 0.46 eV from the valence band's edge.", "In As_Si–Cl_i(0), As has left its site.", "In r²SCAN the level lies outside the gap, so one of the two charges would give up its carrier to a band.", "In r²SCAN the range of the electron's barrier includes an extension from a point at which two orbitals seem to mix, which tends to be too high."]}, "run_times": ["HSE06 relaxation and search for lower electronic states in our DFT code, 4 runs (217 atoms): 45 to 57 s each on one H100.", "HSE06 in our DFT code: both charges' relaxations, the points of both curves, and the searches for lower electronic states (217 atoms): 353 s on one H100.", "HSE06 relaxation of the perfect supercell, and band edges in the primitive cell, in our DFT code (216 atoms): 16 s on one H200.", "HSE06 electron–phonon couplings with the band edges in our DFT code (217 atoms): 350 s on one H100.", "DD-r²SCAN in our DFT code: both charges' relaxations, the points of both curves, and the searches for lower electronic states (217 atoms): 470 s on one H100.", "DD-r²SCAN relaxation of the perfect supercell, and band edges in the primitive cell, in our DFT code (216 atoms): 20 s on one H200.", "HISS in our DFT code: both charges' relaxations, the points of both curves, and the searches for lower electronic states (217 atoms): 407 s on one H100.", "HISS relaxation of the perfect supercell, and band edges in the primitive cell, in our DFT code (216 atoms): 29 s on one H200.", "r²SCAN in our DFT code: both charges' relaxations, the points of both curves, and the searches for lower electronic states (217 atoms): 2,818 s on 32 vCPUs (AMD EPYC 9755).", "r²SCAN relaxation of the perfect supercell, and band edges in the primitive cell, in our DFT code (216 atoms): 44 s on 32 vCPUs (AMD EPYC)."]}